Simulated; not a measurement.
{"formula": "Ti3Ag2", "space_group": "I4/mmm", "property": "magnetic ground state among collinear orders", "method": {"name": "r²SCAN", "program": "dft", "known_error": "On metals with no moment on V to Ni or in an f shell in our tests, it told rightly whether a magnet has a net moment or is an antiferromagnet in 4 of 7, gave moments to 7 of 18 that have no magnetic order, and made weak magnets' moments several times too large. Its competing phases and elements may have used any of our builds. Put on one zero, their energies agreed within 0.13 meV per atom in nine of ten, but about one magnetic run in fifty ended in another state."}, "notes": ["The moments are spins alone, and a site's is that within a sphere whose radius is about 0.4 of its atom's shortest bond.", "A label such as Ti1 counts that element's sites, in the structure's order.", "The polarisation is averaged over about 0.1 eV.", "r²SCAN can give a metal moments that are too large, or that the real one lacks, and can choose the wrong order."], "caution": "Some of these results are doubtful; see the notes after them.", "structure": {"cell": {"a": 3.295, "c": 15.786}, "sites": [["Ti", "2a", 0, 0, 0], ["Ti", "4e", 0, 0, 0.3976], ["Ag", "4e", 0, 0, 0.1992]], "relaxed_in": "r²SCAN", "starting_structure": "a calculated one from the Alexandria database"}, "values": {"magnetic_order": "ferrimagnetic", "kind_of_order_is_decided_in_this_method": true, "net_moment_μB_per_formula_unit": 0.44, "magnetisation_T": 0.06, "site_moments_μB": {"Ti1": [1.16, -1.16], "Ti2": [0.18, 0.13]}, "spin_polarisation_at_fermi_level_percent": 31, "list_of_orders": [{"order": "the ground state's order (spins opposed in half of the Ti1–Ti2 pairs at 2.84 Å and all of the Ti1–Ti1 pairs at 3.29 Å)", "energy_meV_per_magnetic_atom": -137}, {"order": "spins opposed in half of the Ti1–Ti1 pairs at 3.29 Å (0.8 μB on only 1/3 of the Ti)", "energy_meV_per_magnetic_atom": -28}, {"order": "parallel spins (0.2 μB on only 2/3 of the Ti)", "energy_meV_per_magnetic_atom": 0}]}, "ground_state": {"method": "r²SCAN", "program": "dft", "energy_above_hull_meV_per_atom": 46}, "notes_on_the_results": {"notes": ["By their coarse meshes of k-points, the list's energies can be several meV off.", "Spins are opposed in all of the Ti1–Ti1 pairs at 3.29 Å and in none at 4.66 Å.", "This is the lowest state found from 21 collinear starts. The list's distances and energies, per magnetic atom, are from rougher runs with fewer k-points, on one structure close to the final one. With the two compared states relaxed and with the full k-points, this state lies 87 meV per magnetic atom below the state without moments. The list leaves out further states, from +1.4 up. The atoms that count as magnetic here are 1/3 of the Ti."]}}